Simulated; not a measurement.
{"formula": "Ti2VFe3", "space_group": "P4/mmm", "property": "relaxed structure and formation energy", "method": {"name": "r²SCAN", "program": "dft", "known_error": "On magnetic metals in our tests, it missed measured formation enthalpies by 0.08 eV per atom and volumes by 2% on average. Its competing phases and elements may have used any of our builds. Put on one zero, their energies agreed within 0.13 meV per atom in nine of ten, but about one magnetic run in fifty ended in another state."}, "notes": ["A learned potential took the relaxation's first steps, and DFT finished it. No distortion of lower symmetry was looked for, except any that an order of spins or orbitals brings, so the crystal may be unstable against one.", "The hull is built from a list of measured and predicted phases of these elements, in the same method. Most of those were relaxed by a learned potential and then loosely by DFT, which in a few left the potential's cell as it was.", "In our tests the cohesive energies of 22 transition metals missed by 0.4 eV per atom on average, and a compound carries its elements' errors in proportion.", "The states at the Fermi level are averaged over about 0.1 eV.", "A label such as Fe1 counts that element's sites, in the structure's order.", "The formation energy is relative to ω-Ti (lower in r²SCAN than its usual form), bcc V and ferromagnetic bcc Fe.", "Our list of phases has no other structure of this formula, so none was compared.", "r²SCAN puts the magnetic metals Cr, Fe and Co too low in energy beside many of their compounds, so one that has been made can seem unstable, most of all where that element is among its competing phases. In our tests, the formation energies of CoSb, Co₂P, Zr₂Co, HfCo₂, FeGe, FeSi and Cr₃Si lay about 0.1 to 0.2 eV per atom above measured ones, but those of Pt's alloys with Cr or Fe (CrPt₃, FePt, FePt₃ and Fe₃Pt) lay about as far below.", "r²SCAN can give a metal moments that are too large, or that the real one lacks, and can choose the wrong order."], "values": {"formation_energy_eV_per_atom": -0.173, "energy_above_hull_meV_per_atom": 20, "cohesive_energy_eV_per_atom": 4.85, "band_gap_eV": 0.0, "states_at_fermi_level_per_eV_per_atom": 0.59, "unenhanced_sommerfeld_coefficient_mJ_per_K2_per_mol_of_atoms": 1.39, "density_g_per_cm3": 6.55, "volume_Å3_per_atom": 13.28, "magnetic_order": "ferrimagnetic", "kind_of_order_is_decided_in_this_method": true, "net_moment_μB_per_formula_unit": 1.81, "dimensions_of_bonding": 3, "is_polar": false, "nearest_neighbours_Å": {"V–Fe": 2.54, "Ti–Fe": 2.58}, "neighbours": {"Ti": "8 Fe (4 at 2.58 and 4 at 2.63 Å), 5 Ti (4 at 2.98 and 1 at 2.99 Å) and 1 V at 3.00 Å", "V": "8 Fe at 2.54 Å, 4 V at 2.98 Å and 2 Ti at 3.00 Å", "Fe1": "8 Ti at 2.58 Å and 4 Fe at 2.98 Å", "Fe2": "4 V at 2.54 Å, 4 Ti at 2.63 Å and 5 Fe (1 at 2.84 and 4 at 2.98 Å)"}, "lowest_mixture_of_other_formulas": [{"formula": "TiFe", "space_group": "Pm-3m", "share_of_atoms": 0.444, "formation_energy_eV_per_atom": -0.228, "structure_is_from": "the Materials Project"}, {"formula": "TiFe2", "space_group": "Fd-3m", "share_of_atoms": 0.333, "formation_energy_eV_per_atom": -0.218, "structure_is_by_analogy": true}, {"formula": "V3Fe", "space_group": "P4/mmm", "share_of_atoms": 0.222, "formation_energy_eV_per_atom": -0.085, "structure_is_by_analogy": true}], "energy_above_that_mixture_meV_per_atom": 20}, "structure": {"cell": {"a": 2.977, "c": 8.987}, "sites": [["Ti", "2g", 0, 0, 0.3336], ["V", "1a", 0, 0, 0], ["Fe", "1d", 0.5, 0.5, 0.5], ["Fe", "2h", 0.5, 0.5, 0.158]], "relaxed_in": "r²SCAN", "before_relaxation": {"source": "a calculated one from the Alexandria database", "space_group": "P4/mmm", "cell": {"a": 2.925, "c": 8.782}, "sites": [["Ti", "2g", 0, 0, 0.3314], ["V", "1a", 0, 0, 0], ["Fe", "1d", 0.5, 0.5, 0.5], ["Fe", "2h", 0.5, 0.5, 0.1589]]}}, "notes_on_the_results": {"notes": ["The TiFe₂ in the mixture lies 7 meV per atom below a measured form, which is in space group P6_3/mmc (COD 1539904).", "The relaxed crystal is itself among the listed phases, one from Alexandria."]}, "run_times": {"relaxation_and_ground_state": ["The learned potential PET-OMat, first guess at the structure, which DFT may not use (6 atoms): 7 s on 4 vCPUs (Intel Xeon).", "r²SCAN single point, 2 runs (6 atoms, spin-polarised): 20 s (128 k-points) and 30 s (486 k-points, light settings) on 4 vCPUs (AMD EPYC).", "r²SCAN relaxation (6 atoms, 486 k-points, spin-polarised, 8 steps): 31 s on 4 vCPUs (AMD EPYC).", "r²SCAN relaxation, 3 runs (spin-polarised): from 17 s (6 atoms, 1,152 k-points, 4 steps) to 20 s (12 atoms, 294 k-points, 7 steps) on 16 vCPUs (AMD EPYC), summing to 54 s.", "r²SCAN single point, 32 runs: from 8 s (6 atoms, 588 k-points, light settings) to 34 s (12 atoms, 400 k-points, spin-polarised, light settings) on 4 vCPUs (AMD EPYC), summing to 9.4 min.", "r²SCAN single point, 13 runs (12 atoms, spin-polarised): from 10 s (294 k-points, light settings) to 27 s (400 k-points, light settings) on 16 vCPUs, summing to 3.1 min.", "r²SCAN single point with band energies (6 atoms, 1,152 k-points, bands at 247 k-points, spin-polarised): 12 s on 16 vCPUs (AMD EPYC).", "Together these used 1.8 vCPU-hours."]}}